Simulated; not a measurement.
{"formula": "MoSe2", "space_group": "P6_3/mmc", "property": "Seebeck coefficient against doping and temperature", "of": {"carriers": "electrons"}, "method": {"name": "Boltzmann equation at a constant relaxation time, on HSE06's bands with spin–orbit coupling, as our own script fitted them to its levels and r²SCAN's", "program": "The DFT code and BoltzTraP2 26.3.1", "known_error": "In our only tests with gaps over 1 eV in r²SCAN, on three oxides and TiCoSb, whose gaps reach 2.2 eV, it fell short of all 14 measured coefficients, typically by a third. Our checks add no k-points between the lines that a note describes, so a value can occasionally be off by several times what they show, above all where many bands cross near an edge, as in a supercell."}, "notes": ["Each mass is that of one parabolic band with as many electrons and the same conductivity or Seebeck coefficient.", "The values without an axis are for grains of all orientations side by side.", "While one sign of carrier conducts, the coefficient depends on how the relaxation time changes with energy, and not on its length. The second set of values has scattering in proportion to the density of states, which in doped crystals missed measurements by more, nearly always falling short, and sometimes had the wrong sign.", "Doping only moves the Fermi level in the static crystal's bands, which is crude at 10²¹ per cm³. Phonon drag and polarons are left out, and whether the crystal can be so doped or so heated isn't calculated.", "The remaining notes are on the crystal's structure and ground state.", "A real form can lie above another if it is made at high pressure or temperature. DFT can also misrank two forms, as r²SCAN puts rutile above anatase, and hcp Co above bcc."], "caution": "Some of these results are doubtful; see the notes after them.", "values": {"net_doping_per_cm3": [1e+18, 1e+19, 1e+20, 1e+21], "seebeck_coefficient_microvolt_per_K": {"300 K": [-627, -429, -239, -87], "600 K": [-723, -525, -329, -148], "900 K": [-772, -576, -378, -188]}, "seebeck_coefficient_with_scattering_by_density_of_states_microvolt_per_K": {"300 K": [-554, -358, -175, null], "600 K": [-659, -461, -266, -97], "900 K": [-708, -517, -320, -137]}, "seebeck_coefficient_by_axis_microvolt_per_K": {"a": {"300 K": [-633, -435, -244, -85], "600 K": [-722, -524, -327, -143], "900 K": [-767, -570, -372, -181]}, "c": {"300 K": [-612, -415, null, null], "600 K": [-726, -528, -333, null], "900 K": [-785, -588, -391, -204]}}, "conductivity_over_relaxation_time_1e18_per_ohm_m_s": {"300 K": [0.043, 0.43, 4.2, 37], "600 K": [0.037, 0.37, 3.7, 33], "900 K": [0.032, 0.32, 3.2, 29]}, "conductivity_over_relaxation_time_by_axis_1e18_per_ohm_m_s": {"a": {"300 K": [0.045, 0.45, 4.5, 40], "600 K": [0.04, 0.4, 3.9, 35], "900 K": [0.034, 0.34, 3.3, 31]}, "c": {"300 K": [0.04, 0.39, null, 30], "600 K": [0.032, 0.32, 3.2, 29], "900 K": [0.029, 0.29, 2.9, 27]}}, "undoped_seebeck_coefficient_microvolt_per_K": {"900 K": -86}, "undoped_seebeck_coefficient_with_scattering_by_density_of_states_microvolt_per_K": {"900 K": 588}, "undoped_seebeck_coefficient_by_axis_microvolt_per_K": {"a": {"900 K": -62}, "c": {"900 K": null}}, "undoped_conductivity_over_relaxation_time_1e18_per_ohm_m_s": {"900 K": 0.0016}, "undoped_conductivity_over_relaxation_time_by_axis_1e18_per_ohm_m_s": {"a": {"900 K": 0.0017}, "c": {"900 K": 0.0014}}, "undoped_carriers_of_each_sign_per_cm3": {"900 K": 2.5e+16}, "fermi_level_above_the_conduction_band_bottom_eV": {"300 K": [-0.12, -0.06, 0.01, 0.11], "600 K": [-0.3, -0.18, -0.06, 0.09], "900 K": [-0.51, -0.33, -0.15, 0.05]}, "conductivity_mass_in_electron_masses": {"300 K": [0.65, 0.65, 0.66, 0.76], "600 K": [0.76, 0.76, 0.76, 0.84], "900 K": [0.87, 0.88, 0.88, 0.96]}, "seebeck_mass_in_electron_masses": {"300 K": [2.8, 2.8, 2.9, 3.0], "600 K": [3.0, 3.0, 3.0, 3.0], "900 K": [2.9, 2.9, 2.9, 2.9]}, "highest_power_factor_over_relaxation_time_1e10_W_per_m_K2_s": {"300 K": 31, "600 K": 74, "900 K": 100}, "doping_at_that_power_factor_per_cm3": {"300 K": 4e+20, "600 K": 9e+20, "900 K": 1e+21}, "seebeck_coefficient_at_that_power_factor_microvolt_per_K": {"300 K": -135, "600 K": -157, "900 K": -188}, "gap_of_these_bands_eV": 1.46}, "structure": {"cell": {"a": 3.309, "c": 13.224}, "sites": [["Mo", "2b", 0, 0, 0.25], ["Se", "4f", "1/3", "2/3", 0.1248]], "relaxed_in": "r²SCAN+rVV10", "starting_structure": "a calculated one from the Materials Project"}, "ground_state": {"method": "r²SCAN+rVV10", "program": "dft", "energy_above_hull_meV_per_atom": 6, "magnetic_order": "none"}, "notes_on_the_results": {"notes": ["The bands are r²SCAN's, corrected by a fit to HSE06's own levels at 40 k-points. Near the edges the fit misses a point that is left out of it by about 4 meV, on average.", "The bands have a gap of 1.46 eV, against a gap of 1.07 eV in r²SCAN with spin–orbit coupling.", "The sums count the calculated bands' states within 1.2 eV of the band edges, with BoltzTraP2's limit on the Fermi function's argument (fd._FD_XMAX) set to 60. For the second set, our script finds the mean squared velocity at each energy in bins of 0.005 meV, on up to eight randomly shifted k-meshes.", "BoltzTraP2 interpolated the bands from 315 k-points that symmetry leaves distinct, and misses further points near the edges by about 1 meV. The crystal's lattice planes lie up to 13.2 Å apart, so each k-point near a band edge was put on a line of 12 across the zone, at right angles to those planes. As a check, the sums were repeated with lines of half as many, and with a Fourier series that is smoother from one line to the next, each time with other random shifts. That changes the given tables of Seebeck coefficients and conductivities by 5% or less, with a coefficient's size taken as at least 86 μV/K and at most 500. Any that it changes by over 5%, or doesn't give, is null, as is an axis's coefficient wherever its conductivity is. So is any mass or power factor that rests on one, or itself changes by over 10%, or whose best doping isn't settled.", "The undoped values hang on the gap, and the coefficient above all on the assumption that electrons and holes have the same relaxation time. At 900 K the two sets disagree even in its sign, so the bands alone don't settle it. At 900 K they hold only for a perfect crystal, since a real one's defects can outnumber so few carriers. At 300 and 600 K so few carriers cross the gap that they aren't given.", "The highest power factor is sought among the dopings of 10¹⁷ to 10²¹ per cm³ that give the coefficient the carriers' own sign, and leave the Fermi level within 0.5 eV of the gap. At 900 K it is still rising at one of those limits.", "The remaining notes are on the crystal's structure and ground state.", "The crystal lies 6 meV per atom above another structure of this formula, one from the Materials Project in space group R3m.", "At its size, the gap in r²SCAN+rVV10 is typically 20 to 40% too narrow, by our tests, and can be under half the real one."]}, "run_times": {"this_property": ["r²SCAN single point, 2 runs (6 atoms): 4 s (98 k-points) and 5 s (363 k-points) on 4 vCPUs (Intel Xeon).", "r²SCAN single point with band energies, 3 runs (6 atoms, 98 k-points): from 3 s (bands at 22 k-points) to 7 s (bands at 70 k-points) on 4 vCPUs (Intel Xeon 6975P-C), summing to 13 s.", "r²SCAN+SOC single point with band energies, 3 runs (6 atoms, 98 k-points): from 12 s (bands at 10 k-points) to 19 s (bands at 32 k-points) on 4 vCPUs (AMD EPYC), summing to 45 s.", "r²SCAN+SOC single point with band energies, 3 runs (6 atoms, 98 k-points): from 13 s (bands at 111 k-points) to 33 s (bands at 102 k-points) on 16 vCPUs, summing to 79 s.", "Gaussian-process model of a hybrid's correction to the bands, 3 runs: 1 s each on 4 vCPUs (AMD EPYC), summing to 3 s.", "HSE06+SOC single point with band energies, 2 runs (6 atoms, 50 k-points, light settings): 48 s (bands at 12 k-points) and 51 s (bands at 18 k-points) on 16 vCPUs (AMD EPYC).", "BoltzTraP2, band interpolation and Boltzmann transport, 3 runs (6 atoms, 7 bands): from 28 s (198 irreducible k-points) to 30 s (315 irreducible k-points) on 4 vCPUs (Intel Xeon), summing to 87 s.", "Together these used 58 vCPU-minutes."]}}